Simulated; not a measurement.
{"formula": "Sr(H2SO4)(HSO4)2", "space_group": "P-1", "property": "electric field gradients and quadrupole couplings", "method": {"name": "r²SCAN+rVV10", "program": "dft", "known_error": "In our tests on 74 crystals, 83 quadrupole couplings of various elements lay typically 10% from the measured ones, and within 25% four times in five, though small ones can be far off."}, "notes": ["The gradients are for atoms at rest. Vzz is the tensor's principal value of largest size. A coupling is the size of eQVzz/h, for the isotope's tabulated quadrupole moment Q (Stone, IAEA, INDC(NDS)-0833, 2021). A site's number counts its element's sites in the structure's order.", "Our tests had no ²H. Where water or a CH₃, NH₃ or NH₄ group turns, a measured coupling is an average, and can be far smaller.", "The remaining notes are on the crystal's structure and ground state.", "The gap in r²SCAN+rVV10 is typically 20 to 30% too narrow, by our tests."], "caution": "Some of these results are doubtful; see the notes after them.", "structure": {"cell": {"a": 5.993, "b": 8.373, "c": 9.951, "alpha": 81.84, "beta": 83.31, "gamma": 70.78}, "sites": [["Sr", "2i", 0.0015, 0.2613, 0.4431], ["H", "2i", 0.011, 0.9782, 0.8695], ["H", "2i", 0.2525, 0.5859, 0.122], ["H", "2i", 0.4449, 0.2195, 0.6653], ["H", "2i", 0.4994, 0.1539, 0.0773], ["S", "2i", 0.1241, 0.2227, 0.0595], ["S", "2i", 0.3412, 0.99, 0.6812], ["S", "2i", 0.3839, 0.5417, 0.3191], ["O", "2i", 0.0127, 0.7141, 0.057], ["O", "2i", 0.0436, 0.3142, 0.177], ["O", "2i", 0.151, 0.0318, 0.1018], ["O", "2i", 0.1609, 0.9704, 0.6034], ["O", "2i", 0.1797, 0.4975, 0.3903], ["O", "2i", 0.2892, 0.9496, 0.828], ["O", "2i", 0.2995, 0.1854, 0.6524], ["O", "2i", 0.3413, 0.7233, 0.3315], ["O", "2i", 0.3793, 0.2118, 0.0082], ["O", "2i", 0.3987, 0.5157, 0.167], ["O", "2i", 0.3906, 0.5683, 0.6363], ["O", "2i", 0.4166, 0.0994, 0.3609]], "relaxed_in": "r²SCAN+rVV10", "starting_structure": "a calculated one from the Materials Project"}, "values": {"sites": {"Sr": {"Vzz_1e21_V_per_m2": 3.12, "asymmetry": 0.39, "isotope": "87Sr", "quadrupole_coupling_size_MHz": 23.0, "highest_NQR_line_MHz": 3.79}, "H1": {"Vzz_1e21_V_per_m2": 2.61, "asymmetry": 0.15, "isotope": "2H", "quadrupole_coupling_size_MHz": 0.181, "highest_NQR_line_MHz": 0.142}, "H2": {"Vzz_1e21_V_per_m2": 2.96, "asymmetry": 0.15, "isotope": "2H", "quadrupole_coupling_size_MHz": 0.205, "highest_NQR_line_MHz": 0.161}, "H3": {"Vzz_1e21_V_per_m2": 2.01, "asymmetry": 0.22, "isotope": "2H", "quadrupole_coupling_size_MHz": 0.139, "highest_NQR_line_MHz": 0.112}, "H4": {"Vzz_1e21_V_per_m2": 2.57, "asymmetry": 0.17, "isotope": "2H", "quadrupole_coupling_size_MHz": 0.177, "highest_NQR_line_MHz": 0.141}, "S1": {"Vzz_1e21_V_per_m2": -4.96, "asymmetry": 0.56, "isotope": "33S", "quadrupole_coupling_size_MHz": 8.32, "highest_NQR_line_MHz": 4.37}, "S2": {"Vzz_1e21_V_per_m2": 4.32, "asymmetry": 0.33, "isotope": "33S", "quadrupole_coupling_size_MHz": 7.25, "highest_NQR_line_MHz": 3.69}, "S3": {"Vzz_1e21_V_per_m2": 3.62, "asymmetry": 0.39, "isotope": "33S", "quadrupole_coupling_size_MHz": 6.08, "highest_NQR_line_MHz": 3.11}, "O1": {"Vzz_1e21_V_per_m2": 13.3, "asymmetry": 0.12, "Vzz_axis": "towards a neighbouring S", "isotope": "17O", "quadrupole_coupling_size_MHz": 8.22, "highest_NQR_line_MHz": 2.46}, "O2": {"Vzz_1e21_V_per_m2": 12.6, "asymmetry": 0.11, "Vzz_axis": "towards a neighbouring S", "isotope": "17O", "quadrupole_coupling_size_MHz": 7.8, "highest_NQR_line_MHz": 2.33}, "O3": {"Vzz_1e21_V_per_m2": 14.8, "asymmetry": 0.95, "Vzz_axis": "at 51° to the line to its nearest atom, an H", "isotope": "17O", "quadrupole_coupling_size_MHz": 9.19, "highest_NQR_line_MHz": 2.45}, "O4": {"Vzz_1e21_V_per_m2": 13.3, "asymmetry": 0.13, "Vzz_axis": "towards a neighbouring S", "isotope": "17O", "quadrupole_coupling_size_MHz": 8.24, "highest_NQR_line_MHz": 2.46}, "O5": {"Vzz_1e21_V_per_m2": 13.3, "asymmetry": 0.07, "Vzz_axis": "towards a neighbouring S", "isotope": "17O", "quadrupole_coupling_size_MHz": 8.23, "highest_NQR_line_MHz": 2.47}, "O6": {"Vzz_1e21_V_per_m2": 13.1, "asymmetry": 0.22, "Vzz_axis": "towards a neighbouring S", "isotope": "17O", "quadrupole_coupling_size_MHz": 8.08, "highest_NQR_line_MHz": 2.4}, "O7": {"Vzz_1e21_V_per_m2": 14.6, "asymmetry": 0.82, "Vzz_axis": "at 49° to the line to its nearest atom, an H", "isotope": "17O", "quadrupole_coupling_size_MHz": 9.07, "highest_NQR_line_MHz": 2.47}, "O8": {"Vzz_1e21_V_per_m2": 13.3, "asymmetry": 0.11, "Vzz_axis": "towards a neighbouring S", "isotope": "17O", "quadrupole_coupling_size_MHz": 8.21, "highest_NQR_line_MHz": 2.46}, "O9": {"Vzz_1e21_V_per_m2": 15.3, "asymmetry": 0.79, "Vzz_axis": "at 47° to the line to its nearest atom, an H", "isotope": "17O", "quadrupole_coupling_size_MHz": 9.44, "highest_NQR_line_MHz": 2.59}, "O10": {"Vzz_1e21_V_per_m2": 15.1, "asymmetry": 0.85, "Vzz_axis": "at 47° to the line to its nearest atom, an H", "isotope": "17O", "quadrupole_coupling_size_MHz": 9.34, "highest_NQR_line_MHz": 2.53}, "O11": {"Vzz_1e21_V_per_m2": 13.2, "asymmetry": 0.04, "Vzz_axis": "towards a neighbouring S", "isotope": "17O", "quadrupole_coupling_size_MHz": 8.14, "highest_NQR_line_MHz": 2.44}, "O12": {"Vzz_1e21_V_per_m2": 12.9, "asymmetry": 0.15, "Vzz_axis": "towards a neighbouring S", "isotope": "17O", "quadrupole_coupling_size_MHz": 7.99, "highest_NQR_line_MHz": 2.39}}}, "ground_state": {"method": "r²SCAN+rVV10", "program": "dft", "energy_above_hull_meV_per_atom": 0, "magnetic_order": "none"}, "notes_on_the_results": {"notes": ["By Löwdin's projections, O10's p orbital along the axis of Vzz holds 1.38 electrons, and the two across it 1.79 each on average; O3's p orbital along the axis of Vzz holds 1.38 electrons, and the two across it 1.79 each on average; O9's p orbital along the axis of Vzz holds 1.37 electrons, and the two across it 1.79 each on average. These counts move charge from anions to cations, so they compare only between sites with like neighbours, and to about 0.03 electron. In our tests such counts followed large changes of a gradient, but not always those of about 10%.", "Where the asymmetry is near 1, Vzz's sign and axis say little."]}, "run_times": {"this_property": ["r²SCAN+rVV10 single point with electric field gradients (40 atoms, 96 k-points): 22 s on 16 vCPUs (AMD EPYC).", "r²SCAN+rVV10 single point (40 atoms, 96 k-points): 43 s on 16 vCPUs (AMD EPYC).", "Together these used 17 vCPU-minutes."]}}